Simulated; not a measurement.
{"formula": "Ta2NbB6", "space_group": "P6/mmm", "property": "orbital make-up of the electronic states", "method": {"name": "r²SCAN, with Löwdin's projections of the states", "program": "our DFT code", "known_error": "In our tests on 61 crystals, our DFT code and VASP agreed within 0.05 eV on a centre and 1 point on a share nine times in ten, but another choice of orbitals often changes a share by 10 to 60% of itself, and typically moves a centre by 0.1 eV, or by 0.3 for an early metal's d and 0.7 for a metal's p."}, "notes": ["Our DFT code projects the states on free atoms' orbitals, made orthogonal by Löwdin's method, and our own script averages over energy, so counts and shares are approximate.", "A shell's centre is the mean energy of the middle 80% of its filled states, over all its element's atoms, and its marks are the means around their 10% and 90% points. Its count includes its share of the bonds, so a formally empty shell has one too.", "Energies are from the Fermi level, and states are counted down to −17 eV. A shell may have gaps between its marks, so its centre is a mean and needn't be a level. Weight in a distant band can pull a mark far out, and the centre too.", "Densities of states are of both spins, and are converged to about 5%, except beside narrow peaks and in dips. Those at the Fermi level are averaged over about 0.1 eV, so beside a steep edge they take in its tail.", "The rest of the states lies in shells that aren't named, such as most elements' outer s, or in no orbital, as between the atoms. Most metals' empty p shells aren't projected on, so their neighbours' counts and shares take in part of that weight.", "These states are calculated without spin–orbit coupling, which would split Ta 5d."], "values": {"filled_shells": {"Ta 5d": {"electrons_per_atom": 3.9, "centre_eV": -4.96, "lower_mark_eV": -10.6, "upper_mark_eV": -0.9}, "Nb 4d": {"electrons_per_atom": 4.2, "centre_eV": -4.66, "lower_mark_eV": -10.2, "upper_mark_eV": -0.7}, "B 2p": {"electrons_per_atom": 2.5, "centre_eV": -6.63, "lower_mark_eV": -11.3, "upper_mark_eV": -3.5}}, "states_at_the_fermi_level_per_eV_per_atom": 0.34, "mean_states_per_eV_per_atom_in_ranges_from_the_fermi_level": {"−1.5 to 0 eV": 0.2, "−0.3 to 0 eV": 0.29, "0 to 0.3 eV": 0.34, "0 to 1.5 eV": 0.39}, "shares_at_the_fermi_level_percent": {"Ta 5d": 41, "Nb 4d": 29, "B 2p": 26, "the rest": 4}, "states_at_the_fermi_level_per_eV_per_atom_of_its_element": {"Ta 5d": 0.62, "Nb 4d": 0.88, "B 2p": 0.13}}, "structure": {"cell": {"a": 5.36, "c": 3.311}, "sites": [["Ta", "2c", "1/3", "2/3", 0], ["Nb", "1a", 0, 0, 0], ["B", "6k", 0.3341, 0, 0.5]], "relaxed_in": "r²SCAN", "starting_structure": "a calculated one from the Alexandria database"}, "ground_state": {"method": "r²SCAN", "program": "our DFT code", "energy_above_hull_meV_per_atom": 44, "magnetic_order": "none"}, "notes_on_the_results": {"notes": ["Within 1.5 eV of the Fermi level the density of states, per eV and atom and averaged over about 0.1 eV, is highest (0.43) at +1.25 eV. Within 1.5 eV of the Fermi level it is lowest (0.12) at the lower end of that range."]}, "run_times": {"this_property": ["Our DFT code, r²SCAN single point with density of states (9 atoms, 704 k-points, 3,920-point k-mesh for the density of states): 19 s on 4 vCPUs (AMD EPYC)."]}}